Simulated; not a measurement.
{"material": "amorphous SiO₂/largely crystalline HfO₂ with an oxide layer of Ag, at 10.9×10¹⁴ cations/cm²", "family": "thinner and thicker dipole layers between amorphous silica and largely crystalline hafnia", "design": {"dopant": "Ag", "codopant": null, "share": 50, "cations": 12}, "added_cations_1e14_per_cm2": {"Ag": 10.88}, "method": "Learned potentials made this structure. NEP89 quenched the two films, and PET-MAD relaxed them, and then, with every mass set to 25 u, melted the middle of the stack at 5000 K, held it at 3200 K for 4.5 ps, cooled it to 1400 K in 9 ps and then to 100 K, and relaxed it. r²SCAN at 500 eV (PAW, Γ point, dipole correction) then relaxed it for up to 12 steps, towards 0.12 eV/Å. Atoms tagged 0 stayed where the potentials put them, and those tagged 2 moved as one body. The undoped stacks' and crystalline oxides' values were calculated beforehand in the DFT code, with the same PAW files. A threshold shift is the vacuum step of a blank, which is the same stack with a layer of HfO₂, less this stack's. The blank's layer has as many cations as this one. What HSE06 adds to the blank is taken from a blank with eight. No cell was tested for whether bonds still join the silica to the hafnia.", "check_against_measurements": "At this dose the method failed its check. With La, Al and Y, mean shifts from the blank were 0.37 V off, where predicting no shift gives 0.29, though the three came out in the measured order. From the stack with no layer, which wasn't the check's zero, they were 0.20 V off. The measured values were interpolated or scaled from other doses, and the other elements and quantities are unchecked at this one. No measured shift was compared for Ag.", "limits": "There is no silicon channel, gate metal or fixed charge, and the layer was put at the interface by hand. The potentials have no explicit long-range electrostatics. PET-MAD's energies favour large dipoles more than r²SCAN's do, so it probably exaggerates differences between layers. The slab's free faces can set its gap. The melt's height is fixed by an assumed volume for each oxide, which the added thickness mostly repeats.", "note": "This is one small glass. Its step scatters from glass to glass by 0.6 to 1.2 V, depending on the layer, so only the mean of many is a prediction. A state's shares are as the DFT code divides it among the atoms, and another division would give other shares.", "zero_of_the_shifts": "The blank only adds HfO₂ to HfO₂, which should shift nothing, yet its vacuum step lies 0.41 ± 0.05 V from that of the stack with no layer, for an unknown cause. So the zero of these shifts is unsure by about that much, and those from the blank were mostly more negative than the measured ones.", "threshold_shift_of_all_cells_V": {"mean": -1.134, "standard_error": 0.082, "cells": 111, "mean_from_the_stack_with_no_layer": -0.73}, "r2SCAN": {"vacuum_step_hafnia_less_silica_eV": 0.037, "slab_gap_eV": 1.481, "highest_filled_state_shares": {"O": 0.43, "Si": 0.01, "Hf": 0.02, "Ag": 0.55}, "lowest_empty_state_shares": {"O": 0.37, "Si": 0.03, "Hf": 0.02, "Ag": 0.59}, "threshold_shift_V": -1.049, "largest_force_left_eV_per_angstrom": 0.116, "dopants": {"Ag": {"effective_coordination_number": 2.49, "oxygen_bond_angstrom": 2.245, "share_of_its_oxygens_on_Si": 0.62, "share_of_its_oxygens_on_Hf": 0.48}}, "Si_O_Si_bridges": 43, "oxygens_on_one_Si": 10, "O_O_bonds": 0}, "structure_from_the_learned_potentials": {"cell_angstrom": [10.5, 10.5, 29.0], "elements": "O O Si O O O O O O Si Si O Si Si Si O O O Si O O O Si O O O Si Si O O Si O O O Si O Si O O Si O O O O O Si O Si O Si Si O O Si Si Si O O O O O Si O O O O Si Si O O O O Hf O O Hf Hf O O Hf O O O Hf O O O O O O O O O Hf O O O Hf Hf O O Hf O Hf O O Hf O Hf O Hf O O O Hf O Hf Hf O O O O O Hf Hf O Hf Hf Hf Hf O O O O O O Hf O O O O Hf O O O O Ag Ag Ag Ag Ag Ag O Ag Ag Ag Ag O Ag O Ag O", "tags": "011110111000001011111011111000010110111000100010011000110110111011010101211221211111222112112222112221111222212121111222221121121111112211222222111111111111111111", "positions_angstrom": [[4.499, 5.243, 7.881], [2.171, 2.55, 9.308], [5.453, 2.922, 11.34], [1.73, 4.161, 16.428], [0.214, 7.936, 18.248], [5.368, 9.921, 7.711], [5.999, 4.081, 12.367], [1.656, 8.442, 11.154], [8.119, 5.209, 10.989], [0.792, 3.009, 8.531], [7.914, 2.068, 6.257], [8.447, 5.785, 8.39], [2.76, 0.124, 5.517], [0.438, 2.083, 5.747], [8.561, 6.368, 9.897], [2.792, 8.955, 5.103], [3.398, 5.046, 12.934], [10.043, 6.966, 10.237], [8.962, 4.797, 14.938], [6.542, 6.727, 12.365], [1.21, 5.911, 11.81], [0.823, 3.657, 5.362], [6.208, 7.605, 10.979], [6.154, 0.832, 9.692], [10.235, 7.81, 12.892], [8.171, 10.428, 11.349], [2.421, 2.159, 10.85], [3.788, 9.513, 7.904], [1.086, 4.467, 7.813], [6.609, 2.054, 5.252], [2.963, 7.455, 5.934], [7.561, 7.622, 10.079], [4.731, 3.863, 5.627], [6.234, 1.589, 11.928], [4.617, 5.19, 9.527], [4.02, 1.155, 5.098], [2.421, 4.844, 11.699], [7.205, 8.065, 18.31], [5.196, 6.631, 10.117], [8.201, 5.135, 6.933], [9.337, 1.757, 5.504], [6.716, 5.608, 6.364], [0.665, 9.788, 9.14], [8.079, 3.522, 6.961], [2.84, 0.066, 7.136], [6.01, 0.874, 8.126], [5.513, 3.852, 9.942], [5.057, 2.26, 5.784], [9.622, 5.495, 6.163], [1.871, 9.76, 10.179], [6.626, 0.182, 11.124], [3.342, 8.028, 7.411], [1.396, 0.926, 5.056], [5.08, 5.308, 6.352], [0.5, 3.545, 15.598], [7.158, 5.206, 12.338], [7.493, 1.018, 7.448], [0.806, 2.064, 15.086], [3.94, 2.373, 11.354], [1.676, 6.366, 5.951], [3.167, 5.04, 10.252], [6.621, 5.78, 16.507], [10.012, 3.006, 9.462], [4.261, 6.503, 5.554], [3.353, 9.609, 9.471], [8.163, 4.682, 13.521], [0.707, 5.04, 6.3], [0.505, 7.356, 11.559], [0.707, 1.94, 7.329], [1.677, 3.35, 11.728], [5.08, 1.998, 7.397], [2.057, 8.83, 16.336], [8.984, 4.816, 22.405], [5.511, 7.671, 20.161], [7.251, 2.916, 18.325], [3.732, 2.23, 23.51], [7.232, 2.231, 23.512], [2.0, 2.396, 20.026], [5.481, 6.179, 23.885], [1.97, 9.079, 18.522], [1.982, 7.629, 20.002], [5.428, 10.375, 20.309], [5.84, 7.069, 15.93], [8.997, 9.18, 18.462], [0.228, 8.953, 22.129], [8.985, 3.374, 23.934], [3.732, 8.952, 22.126], [7.068, 5.503, 18.082], [9.011, 10.377, 20.201], [3.736, 6.231, 21.926], [1.941, 0.631, 11.118], [0.332, 10.449, 18.267], [7.226, 8.951, 22.127], [8.976, 10.065, 22.412], [7.23, 6.232, 21.926], [8.977, 0.931, 23.884], [5.514, 5.093, 20.199], [0.207, 6.558, 19.812], [5.48, 10.069, 22.415], [7.236, 3.702, 22.118], [1.981, 3.372, 23.928], [0.27, 1.244, 19.801], [3.688, 5.217, 18.315], [7.239, 1.363, 19.792], [8.878, 5.094, 20.179], [0.232, 6.233, 21.925], [5.484, 4.819, 22.403], [5.481, 0.934, 23.891], [0.229, 7.476, 23.515], [7.134, 0.038, 18.325], [3.73, 7.477, 23.515], [3.749, 10.47, 18.203], [8.976, 8.62, 23.939], [0.256, 2.677, 18.237], [9.081, 3.807, 18.561], [3.836, 7.988, 18.349], [7.244, 6.611, 19.834], [0.23, 2.229, 23.508], [1.98, 6.177, 23.881], [3.734, 3.701, 22.116], [1.98, 0.93, 23.882], [0.228, 0.982, 21.925], [8.981, 7.663, 20.029], [5.516, 9.174, 18.736], [7.227, 7.476, 23.516], [3.694, 2.699, 18.152], [5.383, 3.874, 18.505], [1.98, 10.064, 22.41], [1.992, 3.902, 18.568], [3.746, 6.531, 19.831], [0.194, 5.209, 18.323], [9.329, 3.648, 16.133], [1.972, 5.106, 20.263], [2.014, 10.338, 20.237], [3.738, 0.982, 21.927], [1.98, 8.62, 23.937], [3.706, 1.277, 19.774], [9.067, 9.384, 16.391], [7.228, 0.982, 21.928], [0.232, 3.702, 22.114], [5.477, 8.623, 23.944], [1.984, 4.816, 22.403], [8.98, 6.179, 23.883], [5.483, 3.376, 23.929], [8.102, 5.884, 15.747], [5.85, 9.177, 11.299], [10.041, 0.49, 15.634], [3.9, 7.876, 16.0], [4.316, 4.591, 14.782], [9.535, 0.824, 9.811], [9.016, 9.753, 13.259], [2.603, 6.826, 13.925], [5.435, 2.381, 19.968], [9.825, 3.523, 11.652], [0.592, 7.839, 8.122], [0.694, 8.524, 14.714], [7.378, 8.573, 15.516], [0.049, 4.768, 14.495], [1.434, 6.474, 16.526], [5.72, 4.428, 16.366], [2.35, 1.069, 16.558], [9.037, 2.398, 20.029]]}, "structure_after_r2SCAN": {"cell_angstrom": [10.5, 10.5, 29.0], "elements": "O O Si O O O O O O Si Si O Si Si Si O O O Si O O O Si O O O Si Si O O Si O O O Si O Si O O Si O O O O O Si O Si O Si Si O O Si Si Si O O O O O Si O O O O Si Si O O O O Hf O O Hf Hf O O Hf O O O Hf O O O O O O O O O Hf O O O Hf Hf O O Hf O Hf O O Hf O Hf O Hf O O O Hf O Hf Hf O O O O O Hf Hf O Hf Hf Hf Hf O O O O O O Hf O O O O Hf O O O O Ag Ag Ag Ag Ag Ag O Ag Ag Ag Ag O Ag O Ag O", "tags": "011110111000001011111011111000010110111000100010011000110110111011010101211221211111222112112222112221111222212121111222221121121111112211222222111111111111111111", "positions_angstrom": [[4.499, 5.243, 7.881], [2.158, 2.539, 9.326], [5.387, 2.99, 11.374], [1.817, 5.206, 16.077], [0.267, 9.005, 17.744], [5.368, 9.921, 7.711], [6.001, 4.135, 12.368], [1.667, 8.492, 10.964], [8.068, 5.317, 10.936], [0.792, 3.009, 8.531], [7.914, 2.068, 6.257], [8.447, 5.785, 8.39], [2.76, 0.124, 5.517], [0.438, 2.083, 5.747], [8.471, 6.483, 9.844], [2.792, 8.955, 5.103], [3.219, 5.301, 12.792], [9.882, 7.228, 10.163], [8.969, 5.57, 14.674], [6.443, 6.813, 12.287], [1.007, 6.026, 11.6], [0.823, 3.657, 5.362], [6.073, 7.668, 10.913], [6.132, 0.878, 9.687], [10.29, 8.19, 12.752], [8.077, 10.384, 11.362], [2.37, 2.255, 10.899], [3.788, 9.513, 7.904], [1.086, 4.467, 7.813], [6.609, 2.054, 5.252], [2.963, 7.455, 5.934], [7.376, 7.666, 9.94], [4.731, 3.863, 5.627], [6.144, 1.618, 11.923], [4.515, 5.227, 9.518], [4.02, 1.155, 5.098], [2.248, 4.992, 11.585], [7.224, 9.141, 17.851], [5.035, 6.686, 10.103], [8.201, 5.135, 6.933], [9.337, 1.757, 5.504], [6.716, 5.608, 6.364], [0.609, 10.121, 9.196], [8.079, 3.522, 6.961], [2.84, 0.066, 7.136], [6.01, 0.874, 8.126], [5.417, 3.904, 9.971], [5.057, 2.26, 5.784], [9.622, 5.495, 6.163], [1.858, 9.91, 10.159], [6.538, 0.214, 11.124], [3.342, 8.028, 7.411], [1.396, 0.926, 5.056], [5.08, 5.308, 6.352], [0.573, 4.498, 15.352], [7.097, 5.318, 12.268], [7.493, 1.018, 7.448], [0.936, 3.045, 14.807], [3.86, 2.507, 11.465], [1.676, 6.366, 5.951], [3.028, 5.081, 10.145], [6.599, 6.698, 16.039], [10.019, 3.055, 9.475], [4.261, 6.503, 5.554], [3.336, 9.716, 9.449], [8.125, 4.913, 13.459], [0.707, 5.04, 6.3], [0.429, 7.542, 11.437], [0.707, 1.94, 7.329], [1.565, 3.47, 11.679], [5.08, 1.998, 7.397], [2.133, 10.076, 15.83], [9.032, 5.949, 21.968], [5.548, 8.79, 19.72], [7.33, 4.001, 17.964], [3.78, 3.362, 23.074], [7.28, 3.363, 23.076], [2.072, 3.5, 19.65], [5.529, 7.311, 23.449], [2.014, 10.185, 18.026], [2.021, 8.756, 19.519], [5.482, 11.485, 19.866], [5.736, 7.917, 15.446], [9.029, 10.271, 18.001], [0.276, 10.085, 21.692], [9.033, 4.506, 23.498], [3.78, 10.084, 21.689], [7.045, 6.585, 17.627], [9.051, 11.475, 19.752], [3.784, 7.363, 21.49], [1.968, 0.705, 11.203], [0.341, 11.519, 17.815], [7.274, 10.083, 21.691], [9.024, 11.197, 21.975], [7.278, 7.364, 21.49], [9.025, 2.063, 23.448], [5.584, 6.22, 19.783], [0.254, 7.676, 19.377], [5.528, 11.201, 21.978], [7.284, 4.834, 21.682], [2.029, 4.504, 23.492], [0.341, 2.314, 19.369], [3.762, 6.295, 17.91], [7.307, 2.443, 19.372], [8.908, 6.223, 19.753], [0.28, 7.365, 21.489], [5.532, 5.951, 21.967], [5.528, 2.066, 23.455], [0.277, 8.608, 23.078], [7.196, 1.124, 17.886], [3.778, 8.609, 23.078], [3.82, 11.569, 17.758], [9.024, 9.752, 23.503], [0.359, 3.746, 17.854], [9.158, 4.864, 18.211], [3.885, 9.075, 17.87], [7.272, 7.708, 19.385], [0.278, 3.361, 23.072], [2.028, 7.309, 23.445], [3.782, 4.833, 21.68], [2.028, 2.062, 23.445], [0.276, 2.114, 21.489], [9.025, 8.784, 19.538], [5.549, 10.271, 18.296], [7.274, 8.608, 23.079], [3.761, 3.777, 17.76], [5.455, 4.944, 18.14], [2.028, 11.196, 21.973], [2.08, 4.979, 18.206], [3.79, 7.65, 19.386], [0.243, 6.279, 17.931], [9.413, 4.574, 15.94], [2.027, 6.246, 19.837], [2.067, 11.444, 19.765], [3.786, 2.114, 21.491], [2.028, 9.752, 23.501], [3.767, 2.368, 19.356], [8.977, 10.382, 15.874], [7.275, 2.114, 21.492], [0.28, 4.834, 21.678], [5.525, 9.755, 23.507], [2.032, 5.948, 21.967], [9.028, 7.311, 23.447], [5.531, 4.508, 23.493], [8.062, 6.757, 15.244], [5.732, 9.238, 11.257], [10.165, 1.434, 15.233], [3.811, 8.817, 15.487], [4.261, 5.041, 14.588], [9.39, 1.154, 10.24], [8.937, 10.24, 13.387], [2.533, 7.172, 13.747], [5.495, 3.478, 19.58], [9.706, 3.518, 11.752], [0.272, 8.333, 8.063], [0.953, 9.323, 14.217], [7.138, 9.53, 15.328], [0.035, 5.633, 14.203], [1.358, 7.518, 16.214], [5.794, 5.286, 15.992], [2.645, 2.13, 16.031], [9.12, 3.482, 19.655]]}, "run_times": ["melt and quench of 2 cells with the learned potential PET-MAD, 64 runs (162 atoms): 2,714 to 6,648 s each on 4 vCPUs (AMD EPYC, Intel Xeon).", "r²SCAN relaxation, 126 runs (162 atoms): 126 to 1,139 s each on 16 vCPUs (AMD EPYC, Intel Xeon).", "HSE06 single point, 3 runs (162 atoms): 479 to 527 s each on 16 vCPUs (AMD EPYC)."]}